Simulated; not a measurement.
{"formula": "La2MgAu3Sn4", "space_group": "P-4m2", "property": "optical response and colour of a metal", "method": {"name": "r²SCAN", "program": "dft", "known_error": "In our tests on 21 metals, its reflectance near 633 nm missed the measured one by 4 percentage points in the median, but by 19 to 28 in copper, TiN and AuAl₂, and in an earlier test by 38 in VN."}, "notes": ["The spectrum is that of independent particles, without local fields or spin–orbit coupling. The free electrons' damping isn't calculated, but taken as 0.1 eV. The transitions between bands are smeared by 0.1 eV, and their lifetimes, which would smooth peaks and dips, are left out.", "A reflectance is a flat surface's at normal incidence, and the colour is that of its mirror reflection in daylight. They and ε are means over polarisations. The film is free-standing and has that mean ε, and the sunlight is AM1.5G. The sphere is far smaller than the wavelength, and a value for a range is a mean over photon energy.", "r²SCAN puts the filled d bands of Au too high, so any transitions from them begin too low, in a true metal by some tenths of an eV. r²SCAN misplaces the f levels of La, so the transitions from or to them are unreliable.", "The lowest plasmon is taken as the first energy at which ε₁ rises through zero with an ε₂ under 2, or under 5 if that zero is sharp. The strongest peak of energy loss can lie far higher. Over 8 eV ε₁ often grazes zero, so the plasmon can be many eV wide, and another zero could have counted. Its energy hasn't been tested against measurement.", "The remaining notes are on the crystal's structure and ground state.", "r²SCAN puts grey tin, the reference for Sn, about 0.1 eV per atom too far below white tin, the metal (against the real difference in Mehl et al., arXiv:2010.07168). So a metal's formation energy can be about 0.1 eV too high for each Sn atom, as our fit to measured intermetallics also finds, with a wide scatter. That changes its energy above the hull only where elemental Sn is a competing phase."], "structure": {"cell": {"a": 4.553, "c": 11.907}, "sites": [["La", "2g", 0, 0.5, 0.2495], ["Mg", "1a", 0, 0, 0], ["Au", "1b", 0.5, 0.5, 0], ["Au", "2g", 0, 0.5, 0.6381], ["Sn", "1c", 0.5, 0.5, 0.5], ["Sn", "1d", 0, 0, 0.5], ["Sn", "2g", 0, 0.5, 0.8606]], "relaxed_in": "r²SCAN", "starting_structure": "a calculated one from the Alexandria database"}, "values": {"unscreened_plasma_energy_of_free_electrons_eV": 3.77, "least_unscreened_plasma_energy_over_polarisations_eV": 1.78, "polarisation_of_plasmon_and_onset": "across c", "lowest_plasmon_eV": 12.54, "interband_onset_eV": null, "reflectance_percent": {"450 nm": 53, "550 nm": 54, "633 nm": 54, "650 nm": 54}, "permittivity_at_633_nm": {"ε1": 2.4, "ε2": 23}, "interband_ε2": {"0.5 eV": 31, "0.75 eV": 33, "1 eV": 26, "1.25 eV": 26, "1.5 eV": 23, "2 eV": 22, "3 eV": 16, "5 eV": 6.5}, "colour_CIELAB": {"L*": 79, "a*": -1, "b*": 1, "C*": 1}, "sunlight_absorbed_by_an_opaque_piece_percent": 43, "daylight_through_a_10_nm_film_percent": 21, "width_of_hyperbolic_range_eV": 0.03, "absorption_of_a_small_sphere_in_water_um2_per_um3": {"400 to 700 nm": 14, "700 to 1350 nm": 5.5}, "mean_interband_ε2_from_800_to_2500_nm": 28}, "ground_state": {"method": "r²SCAN", "program": "dft", "energy_above_hull_meV_per_atom": 55, "magnetic_order": "none"}, "notes_on_the_results": {"notes": ["The free electrons' plasma energy is 3.77 eV (4.4 across c and 1.8 along c). The plasmon is given for light polarised across c, where the crystal conducts best. That polarisation's ε₁ first rises through zero at 1.32 eV, but with an ε₂ of 20 that is too damped to count as a plasmon. The lowest zero that is sharp, or has little loss, is the plasmon at 12.54 eV.", "For light polarised across c, the ε₂ of the transitions between bands is already over 1 at 0.3 eV, the lowest energy that is looked at, so no onset is given. A clear window, in which it stays under 1 just above the plasmon, is looked for only where the plasmon lies under 5 eV.", "At 633 nm, depending on the polarisation, it reflects 53% across c and 55% along c, a contrast of 2 points.", "The absorption of a small sphere of it in water has no strong, clear peak between 0.5 and 5 eV, but rises to 81 μm² per μm³ by 5 eV. The sphere's plasmon needs ε₁ near −3.5 and a small ε₂.", "From 0.3 eV, the lowest energy that is looked at, to 1.31 eV, ε₁ is negative for one polarisation and positive for another, and that is the widest of several such stretches. But to count as hyperbolic it has to be larger in size than ε₂ in both, and no such range is 0.05 eV wide. Within that stretch it comes nearest at 0.48 eV, where ε is −59 + 51i across c and 27 + 24i along c."]}, "run_times": {"this_property": ["r²SCAN single point with independent-particle optics (10 atoms, 256 k-points, 128-point k-mesh for the optics, 166 bands, k·p interpolation between the k-points): 2.1 min on 4 vCPUs (AMD EPYC)."]}}